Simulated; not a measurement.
{"formula": "K3FeO2", "space_group": "P4_12_12", "property": "lattice thermal conductivity", "of": {"temperature_K": 300}, "method": {"name": "the phonons' Boltzmann equation with three-phonon, four-phonon and isotope scattering but none by spins, and wave-like tunnelling between branches, on forces from r²SCAN", "program": "The DFT code, phono3py 4.13 and FourPhonon 1.3, with our own scripts for the force constants", "known_error": "In our tests near 300 K, some in PBEsol, crystals that were too anharmonic for this method or had imaginary modes came out at 0.3 to 4 times the measured value."}, "notes": ["The forces are those of the antiferromagnetic state that was calculated, at 0 K. Heat that the spins carry is left out, and so is their scattering of phonons. That scattering would lower the lattice's part, above all where the spins are disordered. In our test at 300 K, MnF₂, MnO and MnTe, and NiO and Fe₂O₃ with a U, came out at 0.7 to 1.4 times their measured conductivities, but Cr₂O₃ at 3.4 times.", "An element's sites are numbered in the order in which the structure lists them.", "Wavevectors q are in the reciprocal axes of the conventional cell.", "The remaining notes are on the crystal's structure and ground state.", "A real form can lie above another if it is made at high pressure or temperature. DFT can also misrank two forms, as r²SCAN puts rutile above anatase, and hcp Co above bcc.", "r²SCAN can choose the wrong magnetic order, or give one to a crystal that really has none.", "r²SCAN puts the magnetic metals Cr, Fe and Co too low in energy beside many of their compounds, so this crystal's energy above the hull may be too high."], "caution": "Some of these results are doubtful; see the notes after them.", "structure": {"cell": {"a": 6.087, "c": 14.367}, "sites": [["K", "4a", 0.0112, 0.0112, 0], ["K", "8b", 0.0041, 0.4962, 0.625], ["Fe", "4a", 0.5002, 0.5002, 0], ["O", "8b", 0.2053, 0.2064, 0.2477]], "relaxed_in": "r²SCAN", "starting_structure": "a measured one from the Crystallography Open Database"}, "values": {"conductivity_W_per_m_K": null}, "ground_state": {"method": "r²SCAN", "program": "dft", "energy_above_hull_meV_per_atom": 36, "magnetic_order": "antiferromagnetic"}, "notes_on_the_results": {"notes": ["The conductivity isn't settled, since at 300 K the calculated widths of its phonons are on average 18.6% of their frequencies, counting none as over 100%, and we trust this perturbation theory only up to 8%. Without four-phonon scattering, whose calculated rates are unsure once they are so high, the mean width would be 10.7%. The fitted force constants give no imaginary phonon.", "The solution itself came to 0.57 W/(m K), as a mean over directions. That and the figures below may be far off, and count as no values. In our tests, crystals that were too anharmonic mostly came out at 0.4 to 0.9 times their measured conductivities, but CuI at 4 times. The force constants were fitted to the forces in 58 randomly displaced supercells, with Born charges found by perturbation theory with PBEsol+U, on the crystal as relaxed in that, with a U of 3.5 eV on Fe.", "By direction, the solution came to 0.65 W/(m K) in the plane of a and b, and 0.39 along c.", "The heat capacity is 1.69 MJ/(m³ K). In displacements as large as classical thermal motion's, the cubic forces are 26% of the harmonic ones. The strongest bonds set that figure, which says little of a loosely held atom. Over all the modes, most of which carry little heat, the phonons' widths are on average 18.6% of their frequencies, and would be 10.7% without four-phonon scattering. Four-phonon collisions make 34% of the scattering of those that carry the heat.", "Half of the heat is carried by phonons below 73 cm⁻¹, and nine tenths below 152, in a spectrum that reaches 745 and whose widest gap runs from 239 to 672. Half is carried by free paths of over 0.75 nm, in modes that hold 5.7% of the heat capacity. Half is carried by phonons that are faster than 1.6 km/s, and half by those that live longer than 0.46 ps. These medians follow whichever modes still carry the heat, so more scattering can raise them.", "By frequency, in steps of 25 cm⁻¹ from zero, the shares of the heat are 14, 20, 18, 15, 15, 8, 4, 1 and 2%, with 3% above 225. By branch, counted from the lowest at each wavevector, the first 6 carry 3, 3, 4, 14, 5 and 3%, and the other 66 together 68%.", "These are the 8 modes with the largest shares of the heat on this mesh of 243 wavevectors, each with its number of equivalent wavevectors, its frequency, speed and lifetime, and their joint share: branch 4 at q = (1/9, 1/9, 0), ×4, 20 cm⁻¹, 2.3 km/s, 9.8 ps, 4.6%; branch 4 at q = (1/9, 0, 1/3), ×8, 23 cm⁻¹, 2.1 km/s, 3.1 ps, 3.1%; branch 4 at q = (1/9, 0, 0), ×4, 20 cm⁻¹, 2.6 km/s, 2.5 ps, 1.7%; branch 5 at q = (1/9, 0, 0), ×4, 30 cm⁻¹, 4.6 km/s, 0.74 ps, 1.7%; branch 4 at q = (2/9, 1/9, 1/3), ×16, 34 cm⁻¹, 2.0 km/s, 1.3 ps, 1.6%; branch 4 at q = (1/9, 1/9, 1/3), ×8, 28 cm⁻¹, 1.9 km/s, 1.7 ps, 1.2%; branch 11 at q = (2/9, 1/9, 1/3), ×16, 72 cm⁻¹, 2.5 km/s, 0.53 ps, 1.0%; branch 9 at q = (1/3, 1/9, 1/3), ×16, 65 cm⁻¹, 2.5 km/s, 0.54 ps, 0.9%. The modes nearest Γ also stand for the longer waves that the mesh misses, so their shares, and those of the lowest frequencies, depend on the mesh. The four-phonon rates are sampled at random, so the lifetime and share of a mode that is scattered mostly that way can be far off.", "It would be 37% higher without four-phonon scattering, the same with one isotope of each element, and 1% lower by relaxation times, which treat every collision as resisting the flow. Tunnelling between modes gives 63% of it, or 0.36 W/(m K), which is left out of the shares of the heat above. Our own correction for the longest sound waves, which phono3py's mesh samples poorly, gives 2% of the conductivity. In grains of 100 nm, whose walls scatter every phonon, it is 0.56 W/(m K), or 98% as much. That includes 0.36 W/(m K) of tunnelling, which was calculated again with the walls' scattering added to the modes' widths. Of the heat in those grains, tunnelling aside, half is carried below 74 cm⁻¹ and nine tenths below 152, and the lowest three branches carry 10%. With tunnelling, the conductivity within such a grain is 0.65 W/(m K) along a, 0.65 along b and 0.39 along c. Tunnelling isn't calculated again for the mean values without four-phonon scattering and with one isotope of each element, but is held at 0.36 W/(m K).", "By the fitted force constants, the lowest optical mode at Γ is 6 cm⁻¹, moving the atoms mostly perpendicular to c, with 93% of its kinetic energy on K (74% on K1 and 19% on K2); and the lowest mode of the waves that double the cell, at Z, is 13 cm⁻¹, moving the atoms mostly perpendicular to c, with 84% of its kinetic energy on K (57% on K1 and 28% on K2). Under 40 cm⁻¹ the fit can be off by tens of cm⁻¹, and can hide a weak instability. A mode can be low because its atoms are heavy, so these shares needn't show which atom is held most loosely.", "At 300 K its phonons are strongly damped. Heat then also shifts their frequencies, which is left out, and can change the value by a third or more.", "In its harmonic spectrum, by frozen waves, a mode at Γ or on the zone's boundary is too soft, beside the calculation's noise, to be sure of its frequency or that it's real.", "The remaining notes are on the crystal's structure and ground state.", "Another structure of this formula, one built by analogy with a form of K₃CoO₂, in space group Pnma, lies 11 meV per atom below the crystal.", "Without a U, the gap in r²SCAN of a compound with moments on an open d shell can be several times too narrow."]}, "run_times": {"this_property": ["Drawing of randomly displaced supercells: 2 s on 4 vCPUs (AMD EPYC).", "r²SCAN single point, 62 runs (spin-polarised): from 39 s (72 atoms, 3 k-points) to 5.0 min (120 atoms, 8 k-points) on 16 vCPUs (AMD EPYC), summing to 2.1 h.", "PBEsol+U single point, 5 runs (spin-polarised): from 22 s (12 atoms, 150 k-points) to 27 s (24 atoms, 18 k-points, light settings) on 4 vCPUs (AMD EPYC), summing to 2.0 min.", "PBEsol+U search for the lowest filling of the orbitals, 2 runs (24 atoms, 9 k-points, spin-polarised, light settings): 19 to 26 s each on 4 vCPUs (AMD EPYC).", "PBEsol+U relaxation, 2 runs (24 atoms, spin-polarised): 31 s (72 k-points, 2 steps) and 38 s (16 k-points, 9 steps) on 16 vCPUs (AMD EPYC).", "PBEsol+U single point with band energies, 2 runs (12 atoms, 150 k-points, spin-polarised): 12 s (bands at 61 k-points) and 15 s (bands at 72 k-points) on 16 vCPUs (AMD EPYC).", "PBEsol+U single point with band energies (12 atoms, 150 k-points, bands at 27 k-points, spin-polarised): 27 s on 4 vCPUs (AMD EPYC).", "PBEsol+U DFPT permittivity and Born charges with their ground state (12 atoms, 64 k-points, further k-points of its own for the field's response, spin-polarised): 76 s on 16 vCPUs (AMD EPYC).", "phono3py and FourPhonon, phonon Boltzmann transport with three-phonon scattering and randomly sampled four-phonon processes, after a fit of force constants to given forces (24 atoms, 243 three-phonon q-points): 3.2 min on 16 vCPUs (Intel Xeon).", "Together these used 35 vCPU-hours."]}}